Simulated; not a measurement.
{"formula": "TlMgRu2O8", "space_group": "C2/m", "property": "magnetic ground state among collinear orders", "method": {"name": "r²SCAN", "program": "dft", "known_error": "On oxides and halides that come out as metals without a U in our tests, it told rightly whether a magnet has a net moment or is an antiferromagnet in 25 of 44, and gave moments to 32 of 38 that have no magnetic order. Its competing phases and elements may have used any of our builds. Put on one zero, their energies agreed within 0.13 meV per atom in nine of ten, but about one magnetic run in fifty ended in another state."}, "notes": ["The moments are spins alone, and a site's is that within a sphere whose radius is about 0.4 of its atom's shortest bond. That holds only a third to three quarters of a 4d or 5d ion's spin.", "A label such as O1 counts that element's sites, in the structure's order.", "The values with spin–orbit coupling rest on a further run, with no atom moved and the spins started along c. All the others leave it out.", "The polarisation is averaged over about 0.1 eV.", "Without a U, r²SCAN can turn an insulating oxide or halide with moments into a metal.", "The magnetic orders were compared without spin–orbit coupling, which is strong on Ru, and can change which is lowest.", "r²SCAN can give a metal moments that are too large, or that the real one lacks, and can choose the wrong order."], "caution": "Some of these results are doubtful; see the notes after them.", "structure": {"cell": {"a": 8.714, "b": 5.79, "c": 7.8, "beta": 94.96}, "sites": [["Tl", "2a", 0, 0, 0], ["Mg", "2c", 0, 0, 0.5], ["Ru", "4i", 0.3791, 0, 0.7098], ["O", "4i", 0.2343, 0, 0.5419], ["O", "4i", 0.3154, 0, 0.9134], ["O", "8j", 0.0107, 0.2476, 0.3084]], "relaxed_in": "r²SCAN", "starting_structure": "a calculated one from the Alexandria database"}, "values": {"magnetic_order": "ferromagnetic", "kind_of_order_is_decided_in_this_method": true, "net_moment_μB_per_formula_unit": 3.0, "magnetisation_T": 0.18, "site_moments_μB": {"Ru": 0.59, "O1": 0.13, "O2": 0.16, "O3": 0.11}, "spin_polarisation_at_fermi_level_percent": 100, "whole_band_gap_of_the_insulating_spin_eV": 2.18, "with_spin_orbit": {"sizes_of_spin_moments_μB": {"Ru": 0.59, "O": 0.13}, "net_spin_moment_μB_per_formula_unit": 2.99}, "without_it_on_the_same_k_points": {"sizes_of_spin_moments_μB": {"Ru": 0.59, "O": 0.13}, "net_spin_moment_μB_per_formula_unit": 3.0}, "list_of_orders": [{"order": "parallel spins", "energy_meV_per_magnetic_atom": 0}, {"order": "spins opposed in all of the Ru–Ru pairs at 4.04 Å, none at 4.78 Å and none at 4.83 Å", "energy_meV_per_magnetic_atom": 8.5}, {"order": "spins opposed in half of the Ru–Ru pairs at 4.04 Å, 1/4 at 4.78 Å and none at 4.83 Å", "energy_meV_per_magnetic_atom": 12.6}, {"order": "spins opposed in none of the Ru–Ru pairs at 4.04 Å, none at 4.78 Å and all at 4.83 Å", "energy_meV_per_magnetic_atom": 13.0}]}, "ground_state": {"method": "r²SCAN", "program": "dft", "energy_above_hull_meV_per_atom": 124}, "notes_on_the_results": {"notes": ["By their coarse meshes of k-points, the list's energies can be several meV off.", "This is the lowest state found from 14 collinear starts. The list's distances and energies, per Ru, are from rougher runs with fewer k-points, on the structure relaxed from parallel spins. With the two compared states relaxed and with the full k-points, the best other state lies 6.8 meV per Ru higher. The list leaves out further states, from +14.9 up.", "It is a half-metal, with its gap in the minority spin."]}}